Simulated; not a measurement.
{"material": "amorphous Hf₈₂Y₁₀La₈ oxide", "nominal_atomic_percent": {"Hf": 28.18, "La": 2.75, "O": 65.64, "Y": 3.44}, "how_its_cells_were_made": "The learned potential PET-MAD-S 1.6 cooled 6 melts of about 99 atoms (starting temperature 4400 to 4500 K) at 97 to 300 K/ps, with its pressure corrected to DFT's, to 45% of their starting temperature, and then to 300 K in a few ps. VASP, in r²SCAN+rVV10 without spin, then relaxed each glass's atoms and volume at 0 K. Springs kept the hot anions from pairing. So fast a quench leaves more disorder than a real glass has, and the composition may really crystallise or unmix.", "cell": "Number 1 of 6. One cell's values scatter about the glass's.", "atoms_in_the_cell": {"Hf": 28, "La": 3, "O": 65, "Y": 3}, "structure": {"method": "A learned potential's quench, last relaxed in r²SCAN+rVV10 by our DFT code.", "cubic_cell_side_angstrom": 10.922, "positions_angstrom": {"Hf": [[6.31, 1.92, 4.8], [7.21, 10.26, 0.11], [1.54, 5.48, 3.13], [3.46, 8.51, 1.06], [6.35, 7.07, 10.67], [10.22, 3.0, 0.91], [3.33, 3.35, 1.57], [0.61, 8.43, 2.67], [9.46, 1.06, 6.94], [7.13, 4.14, 1.79], [8.07, 9.04, 5.87], [7.66, 4.39, 6.49], [3.83, 0.82, 6.72], [3.2, 8.17, 4.71], [5.3, 7.1, 7.1], [1.22, 6.06, 10.61], [1.75, 2.73, 4.96], [9.25, 6.35, 3.12], [8.76, 10.12, 2.95], [3.91, 0.27, 3.46], [2.32, 5.7, 7.01], [9.15, 8.25, 9.32], [6.06, 7.9, 2.91], [1.05, 0.8, 1.75], [10.0, 6.48, 6.18], [0.58, 10.77, 5.11], [6.25, 10.37, 8.08], [9.47, 3.04, 4.07]], "La": [[1.27, 2.43, 8.83], [4.86, 4.18, 9.03], [1.77, 9.12, 8.51]], "O": [[9.0, 4.95, 4.89], [5.24, 6.69, 9.04], [10.67, 1.82, 5.31], [7.91, 0.3, 1.65], [6.28, 0.61, 9.73], [8.28, 3.14, 0.36], [9.47, 8.28, 2.4], [3.5, 10.16, 5.26], [1.24, 8.92, 4.59], [7.55, 2.81, 3.33], [2.54, 7.69, 10.44], [9.35, 5.13, 7.51], [10.81, 4.41, 10.43], [1.87, 1.13, 6.39], [8.32, 6.66, 10.17], [1.68, 3.87, 6.61], [3.88, 2.91, 10.67], [0.27, 6.5, 1.65], [4.33, 5.28, 6.82], [2.89, 3.88, 3.62], [0.79, 6.96, 6.99], [4.21, 10.3, 8.15], [7.05, 8.54, 1.21], [2.46, 7.45, 2.78], [6.46, 5.05, 0.0], [9.05, 9.87, 10.38], [7.17, 6.1, 2.73], [4.32, 9.18, 3.02], [2.26, 5.2, 9.01], [8.23, 2.34, 5.78], [9.94, 2.3, 8.32], [10.16, 1.83, 2.6], [3.76, 2.17, 8.18], [9.24, 10.53, 4.97], [7.03, 3.79, 8.26], [0.01, 10.49, 7.03], [1.81, 0.95, 3.78], [1.78, 9.69, 1.5], [5.19, 3.91, 2.39], [9.29, 4.47, 2.3], [4.95, 7.11, 1.32], [0.42, 3.97, 4.03], [5.05, 7.16, 4.58], [0.06, 7.56, 9.68], [8.81, 7.5, 4.84], [5.77, 0.69, 3.37], [10.8, 10.38, 2.96], [6.93, 6.2, 6.5], [2.03, 0.23, 9.48], [8.17, 10.53, 7.43], [0.09, 6.61, 4.13], [6.89, 8.8, 9.39], [2.48, 5.18, 1.18], [0.05, 1.36, 0.09], [7.18, 9.24, 3.94], [1.34, 2.9, 1.62], [3.33, 7.77, 6.79], [4.73, 9.77, 0.26], [9.17, 8.02, 7.3], [3.26, 1.12, 1.66], [6.04, 3.78, 5.41], [4.07, 1.91, 4.92], [2.6, 6.07, 4.87], [5.93, 0.8, 6.5], [6.22, 8.86, 6.64]], "Y": [[4.02, 0.72, 10.19], [8.62, 4.52, 9.54], [4.63, 4.98, 4.43]]}}, "density": {"method": "The volume that VASP's r²SCAN+rVV10 gave after the learned potential's quench.", "known_error": "It was 4% from the measured density (root mean square) in 45 oxide glasses and dense films.", "g_per_cm3": 8.57}, "thermal_conductivity": {"method": "Calculated by the harmonic theory of Allen and Feldman, in r²SCAN+rVV10 without spin, by our plane-wave PAW DFT code. That relaxed the cell's atoms again at its volume, to 0.003 eV/Å, and found its force constants by perturbation theory, at 500 eV and Γ. They were interpolated to 4×4×4 wavevectors, with the long-ranged forces of the Born charges. A mode's diffusivity sums its couplings to the others by the heat flux, and we gave that sum's delta function a Gaussian's standard deviation of 1.1 meV, which is four spacings of the lower half of the modes. The modes have Bose–Einstein statistics, and the structure is frozen at every temperature. Anharmonicity, the long free paths of sound waves, any electrons' heat and a film's interfaces are left out.", "known_error": "It usually reads low, and it failed its check on films. For about 55 bulk oxide glasses at room temperature, it gave a median 0.8 of the measured value, and 0.65 to 1.1 for eight in ten. About a quarter of those were measured as diffusivities, which we multiplied by our own heat capacities. For 19 oxide and nitride films the median was 0.8 too, but that range was 0.5 to 1.6, and it predicted the changes between one laboratory's films no better than assuming none. In–Zn and In–Ga–Zn oxides read 0.45 to 0.75, and no oxide of Hf or Zr could be checked. Other temperatures are nearly unchecked, and the cold values can be much lower still, as Si₃N₄'s was at 100 K.", "at_300_k_w_per_m_k": 0.733, "along_x_y_and_z_at_300_k_w_per_m_k": [0.737, 0.728, 0.734], "by_temperature_w_per_m_k": {"100 K": 0.372, "150 K": 0.506, "200 K": 0.607, "250 K": 0.68, "300 K": 0.733, "400 K": 0.798, "500 K": 0.834, "600 K": 0.855}}, "dielectric_response": {"method": "Perturbation theory in r²SCAN+rVV10 by our DFT code, on a shifted 2×2×2 mesh, with the ions' part from the harmonic modes at Γ. One soft mode can dominate that part in a cell.", "known_error": "These weren't themselves checked against measurements. In 356 oxide cells both constants were a median 2% above those of a method in VASP, whose static constant erred by about 25% against measured oxides. That one was 1.6 to 1.8 times too high for five of nine films with much La or Zr, and only 0.4 to 0.6 of the four highest measured constants, those of Nb₂O₅, SrTa₂O₆, LaLuO₃ and a bismuth borate.", "electronic_dielectric_constant": 4.18, "static_dielectric_constant": 19.2, "mean_born_charges_e": {"Hf": 4.85, "La": 4.32, "O": -2.47, "Y": 3.81}}, "notes_on_the_results": {"remarks": ["1 of the 6 melts showed Bragg peaks at first, and ended amorphous only when cooled again, faster."]}, "run_times": ["r²SCAN+rVV10 relaxation, perturbation theory with a field and Allen–Feldman sums in our DFT code (99 atoms): 793 s on 16 vCPUs (AMD EPYC)."]}